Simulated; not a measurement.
{"formula": "BaC2", "space_group": "I4/mmm", "property": "relaxed structure and ground state", "method": {"name": "vdW-DF-cx", "program": "VASP 6.6.1", "in_general": "The crystal is relaxed with density functional theory in VASP, a plane-wave PAW code, using vdW-DF-cx, a nonlocal van der Waals functional, with spin. DFT starts from a learned potential's guess (PET-MAD or PET-OMat) where that lies near the starting structure, and from the starting structure too where the guess goes far. A few collinear magnetic orders are tried wherever a moment survives, and the relaxation keeps the starting symmetry unless such an order lowers it. All this is at 0 K, for perfectly ordered crystals, without zero-point energy, spin–orbit coupling or a Hubbard U. VASP gives the energies, forces and stresses, and our own optimiser moves the atoms and the cell, with the stress corrected for the finite cutoff."}, "values": {"volume_Å3_per_atom": 22.36, "density_g_per_cm3": 3.99, "formation_energy_eV_per_atom": 0.034, "band_gap_eV": 1.48, "least_direct_gap_eV": 2.22, "magnetic_order": "none"}, "structure": {"cell": {"a": 4.319, "c": 7.193}, "sites": [["Ba", "2a", 0, 0, 0], ["C", "4e", 0, 0, 0.4121]], "relaxed_in": "vdW-DF-cx", "starting_structure": "a calculated one from the Materials Project", "before_relaxation": {"space_group": "I4/mmm", "cell": {"a": 4.407, "c": 7.269}, "sites": [["Ba", "2a", 0, 0, 0], ["C", "4e", 0, 0, 0.413]]}}, "notes_on_the_results": {"notes": ["Relaxed BaC₂: space group I4/mmm, 3 atoms in the primitive cell, 22.36 Å³ per atom, 3.99 g/cm³", "Neighbours: Ba has 10 C (2 at 2.96 and 8 at 3.12 Å). C has 1 C at 1.26 Å and 5 Ba (1 at 2.96 and 4 at 3.12 Å).", "Formation energy: 0.034 eV per atom, from bcc Ba (space group Im-3m) and graphite (space group P6_3/mmc).", "Magnetism: no moments survive from a start with parallel spins.", "Band gap (vdW-DF-cx): 1.48 eV, indirect, from a point near k = (0.3, 0.03, 0.58) to the zone-boundary point k = (0.5, 0.5, 0). The least direct gap is 2.22 eV, at a point near k = (0.5, 0.5, 0.08). Here k is in the reciprocal axes of the conventional cell."]}, "run_times": {"this_calculation": ["VASP, vdW-DF-cx single point, 2 runs (3 atoms): 15 s (75 k-points, spin-polarised, light settings) and 19 s (7×7×7 k-mesh) on 16 vCPUs.", "The learned potential PET-OMat, finite-difference Hessian to precondition DFT's relaxation (3 atoms): 12 s on 4 vCPUs (AMD EPYC).", "VASP, vdW-DF-cx relaxation (3 atoms, 75 k-points, 4 steps): 33 s on 16 vCPUs (Intel Xeon).", "VASP, vdW-DF-cx single point with band energies (3 atoms, 128 k-points, bands at 136 k-points): 30 s on 16 vCPUs (Intel Xeon).", "Together these used 27 vCPU-minutes."]}}